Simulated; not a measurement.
{"material": "amorphous Hf₇₁Al₂₉ oxynitride with 49% N", "family": "amorphous high-κ oxides", "design": {"base": "Hf", "second": "Al", "second_percent": 29, "third": null, "third_percent": 0, "fourth": null, "fourth_percent": 0, "nitrogen": 49}, "nominal_atomic_percent": {"Al": 11.65, "Hf": 28.51, "N": 29.32, "O": 30.52}, "method": "One cell of this glass, which learned potentials quenched from the melt and DFT then relaxed. One cell's values scatter about the glass's. Springs kept the hot anions from pairing. So fast a quench leaves more disorder than a real glass has, and the composition may really crystallise or unmix. VASP then calculated the cells in r²SCAN+rVV10 at one k-point, without spin. A cell counts as relaxed if no force is over 0.15 eV/Å. A learned potential proposes how the ions follow a strain or a field, and directions in which it slides are pinned. That can leave one cell's modulus a fifth too high. The moduli are Voigt's averages, an upper bound. Neighbours are counted within 1.32 times the cation's usual distance to its three nearest anions, and their means are over the cations. The mean bond length averages each kind of bond's median. The formation energy is from the elements' crystals and molecules, whose runs had their own cutoff and k-meshes, with no correction. The electrons' responses are plain r²SCAN's. The spectrum is of independent electrons on a finer mesh, with the empty bands raised by HSE06's shift. Tauc's line is fitted where α is 30,000 to 200,000 per cm, and no gap is given where it ends well below the cells' lowest transitions. The index is at 633 nm, from ε∞ in a finite field, with that spectrum's dispersion.", "check_against_measurements": {"summary": "Against measurements on dense films and bulk glasses of oxides and oxynitrides, this method's mean error, and its root-mean-square error in a change, were: density 1% low and 5% (45 cases); Young's modulus 18% low and 21% (29 cases); index 1% high and 3% (34 cases); dielectric constant κ 3% low and 37% (76 cases); Tauc gap 13% low and 23% (31 cases, and 1 with no value). Over amorphous materials of all sorts, they were 1% high and 2% for 50 bond lengths, and 1% high and 13% for 53 coordination numbers. No formation energy or thermal conductivity was compared.", "properties": {"density": {"bar": "met", "least_change_taken_as_resolved": "12%"}, "Young's modulus": {"bar": "missed, with an error in a change of 21% (23% among films), against a bar of 11% and 64% for predicting no change", "least_change_taken_as_resolved": "26%"}, "refractive index": {"bar": "missed, with an error in a change of 4.1% among films, against a bar of 3.5% and 19% for predicting no change", "least_change_taken_as_resolved": "7%"}, "dielectric constant κ": {"bar": "missed, with an error in a change of 37% (45% among films), against a bar of 15% and 90% for predicting no change", "least_change_taken_as_resolved": "57%"}, "Tauc gap": {"bar": "missed, with an error in a change of 23%, against a bar of 9% and 39% for predicting no change", "least_change_taken_as_resolved": "26%"}, "mean bond length": {"bar": "missed, with an error in a change of 2.7% among films, against a bar of 2% and 22% for predicting no change", "least_change_taken_as_resolved": "4%"}, "mean coordination number": {"bar": "missed, with an error in a change of 13% (15% among films), against a bar of 10% and 69% for predicting no change", "least_change_taken_as_resolved": "17%"}}}, "atoms_in_the_cell": {"Al": 12, "Hf": 29, "N": 30, "O": 31}, "density_g_per_cm3": 8.36, "youngs_modulus_gpa": 159.612, "mean_coordination": 5.366, "mean_bond_length_angstrom": 2.065, "formation_energy_ev_per_atom": -2.575, "static_dielectric_constant": 19.354, "refractive_index": 2.338, "tauc_gap_ev": 3.257, "bulk_modulus_gpa": 140.199, "shear_modulus_gpa": 60.909, "electronic_dielectric_constant": 5.159, "hse06_gap_between_levels_at_gamma_ev": 3.309, "failures": [], "structure_from_the_learned_potential": {"cubic_cell_side_angstrom": 10.857, "positions_angstrom": {"Al": [[10.769, 4.603, 8.858], [0.393, 0.181, 4.9], [9.587, 9.313, 9.055], [7.476, 8.191, 7.785], [2.481, 6.587, 7.628], [1.67, 4.348, 3.056], [2.523, 1.751, 3.089], [8.397, 0.923, 4.263], [8.593, 6.94, 10.646], [6.26, 3.591, 5.046], [5.727, 2.659, 9.212], [0.814, 5.166, 5.915]], "Hf": [[2.919, 9.349, 5.102], [3.606, 3.236, 5.862], [5.75, 5.7, 7.503], [0.434, 6.82, 0.006], [0.85, 2.024, 7.893], [4.526, 8.77, 7.9], [5.803, 0.318, 6.04], [5.241, 8.504, 2.927], [0.28, 2.073, 0.612], [8.178, 3.455, 2.468], [10.498, 8.225, 6.032], [5.513, 5.844, 10.501], [3.026, 6.67, 1.725], [4.781, 3.906, 1.962], [3.664, 0.86, 8.226], [6.078, 8.813, 10.851], [7.851, 1.15, 8.243], [4.22, 0.608, 0.427], [5.68, 0.794, 3.112], [9.303, 3.106, 6.16], [2.8, 4.086, 9.54], [1.123, 9.943, 2.016], [3.857, 6.256, 4.785], [10.44, 6.413, 2.988], [9.028, 9.02, 2.567], [7.642, 6.458, 4.496], [2.043, 9.536, 9.801], [8.165, 3.783, 10.018], [8.321, 0.765, 0.639]], "N": [[3.686, 7.622, 6.367], [1.114, 5.724, 1.584], [3.229, 7.871, 3.477], [7.047, 1.772, 10.157], [1.832, 0.159, 3.637], [3.801, 4.89, 0.346], [9.287, 2.847, 0.766], [9.509, 5.509, 9.895], [0.006, 4.075, 7.093], [10.408, 0.158, 1.222], [3.462, 5.031, 3.07], [0.438, 5.057, 4.19], [5.226, 2.032, 4.942], [9.355, 7.52, 4.505], [5.06, 4.705, 5.848], [1.022, 9.585, 5.811], [4.759, 7.591, 1.015], [8.899, 2.854, 8.303], [6.316, 4.429, 9.009], [5.718, 1.544, 7.768], [5.776, 7.406, 8.902], [2.773, 2.702, 7.646], [7.515, 1.414, 2.449], [9.708, 7.491, 1.125], [4.328, 10.095, 9.652], [1.662, 0.332, 8.694], [4.148, 1.949, 2.125], [0.856, 3.117, 9.738], [5.362, 10.223, 1.537], [3.913, 10.461, 6.666]], "O": [[9.121, 2.606, 4.093], [4.128, 2.305, 9.965], [6.603, 4.267, 0.81], [7.018, 6.896, 0.427], [6.349, 3.996, 3.329], [2.349, 2.941, 4.37], [9.696, 10.594, 4.055], [1.837, 8.287, 0.708], [8.195, 8.277, 9.486], [2.323, 0.115, 0.622], [7.013, 10.668, 4.434], [0.234, 8.491, 2.984], [4.679, 10.091, 4.182], [9.165, 8.926, 7.355], [7.776, 4.385, 5.614], [8.627, 5.396, 2.995], [3.822, 5.476, 8.405], [9.098, 0.073, 9.414], [0.21, 8.588, 9.536], [5.662, 6.87, 4.216], [8.041, 1.324, 6.139], [1.407, 2.801, 2.075], [1.4, 5.674, 9.157], [10.83, 1.492, 6.069], [7.849, 9.66, 0.91], [0.798, 6.778, 6.765], [7.3, 8.135, 3.052], [2.563, 5.13, 6.093], [6.502, 9.624, 7.381], [7.254, 6.866, 6.609], [2.75, 8.017, 8.736]]}}, "structure_relaxed_by_dft": {"cubic_cell_side_angstrom": 10.842, "positions_angstrom": {"Al": [[10.773, 4.61, 8.845], [0.372, 0.219, 4.894], [9.595, 9.278, 9.064], [7.466, 8.187, 7.753], [2.478, 6.547, 7.636], [1.708, 4.359, 3.019], [2.548, 1.773, 3.077], [8.349, 0.943, 4.284], [8.546, 6.895, 10.626], [6.212, 3.6, 5.051], [5.731, 2.65, 9.206], [0.78, 5.188, 5.947]], "Hf": [[2.876, 9.374, 5.1], [3.553, 3.25, 5.872], [6.1, 5.525, 7.325], [0.407, 6.8, 10.824], [0.774, 1.967, 7.93], [4.506, 8.719, 7.83], [5.801, 0.312, 6.011], [5.179, 8.527, 2.913], [0.325, 2.007, 0.595], [8.138, 3.478, 2.439], [10.438, 8.237, 6.003], [5.334, 5.924, 10.227], [3.028, 6.658, 1.697], [4.86, 3.936, 1.95], [3.65, 0.868, 8.197], [6.115, 8.816, 10.828], [7.782, 1.017, 8.271], [4.262, 0.63, 0.389], [5.666, 0.798, 3.102], [9.205, 3.056, 6.282], [2.802, 4.054, 9.511], [1.18, 9.926, 2.03], [3.788, 6.28, 4.804], [10.474, 6.435, 2.978], [9.045, 9.026, 2.555], [7.584, 6.578, 4.322], [2.076, 9.49, 9.813], [8.196, 3.735, 10.047], [8.32, 0.756, 0.663]], "N": [[3.5, 7.675, 6.327], [1.125, 5.703, 1.545], [3.201, 7.893, 3.424], [6.978, 1.667, 10.166], [1.843, 0.192, 3.663], [3.838, 4.848, 0.328], [9.311, 2.775, 0.789], [9.5, 5.472, 9.888], [10.766, 4.097, 7.089], [10.418, 0.089, 1.234], [3.502, 5.05, 3.051], [0.576, 5.163, 4.193], [5.213, 2.046, 4.9], [9.301, 7.631, 4.38], [4.986, 4.735, 5.829], [0.971, 9.602, 5.815], [4.749, 7.598, 0.951], [8.92, 2.69, 8.375], [6.373, 4.394, 9.055], [5.668, 1.561, 7.739], [5.87, 7.34, 8.633], [2.688, 2.671, 7.63], [7.513, 1.429, 2.48], [9.675, 7.466, 1.117], [4.34, 10.068, 9.61], [1.641, 0.318, 8.732], [4.174, 1.983, 2.091], [0.842, 3.133, 9.733], [5.385, 10.216, 1.51], [3.915, 10.432, 6.648]], "O": [[8.898, 2.694, 4.238], [4.108, 2.315, 9.918], [6.754, 4.062, 0.915], [6.926, 6.777, 0.267], [6.387, 4.199, 3.413], [2.35, 2.976, 4.343], [9.683, 10.649, 4.026], [1.831, 8.257, 0.704], [8.185, 8.26, 9.483], [2.362, 0.109, 0.628], [7.003, 10.615, 4.399], [0.263, 8.489, 2.976], [4.66, 10.109, 4.172], [9.158, 8.952, 7.359], [7.538, 4.286, 6.052], [8.703, 5.372, 3.052], [3.918, 5.453, 8.459], [9.096, 0.038, 9.465], [0.245, 8.55, 9.511], [5.586, 7.021, 4.336], [7.979, 1.215, 6.186], [1.421, 2.796, 2.047], [1.422, 5.666, 9.104], [10.782, 1.512, 6.069], [7.85, 9.629, 0.919], [0.739, 6.803, 6.776], [7.241, 8.069, 2.917], [2.531, 5.132, 6.206], [6.53, 9.673, 7.406], [7.424, 6.905, 6.475], [2.825, 7.949, 8.783]]}}, "run_times": ["melt and quench on the learned potential PET-MAD-S 1.6 (with VASP's single points, to correct its pressure), 6 runs (100 to 102 atoms): 6,987 to 9,511 s each on 4 vCPUs (AMD EPYC, Intel Xeon).", "r²SCAN+rVV10 relaxation in VASP, 6 runs (100 to 102 atoms): 401 to 915 s each on 16 vCPUs (AMD EPYC, Intel Xeon).", "r²SCAN response to a field in VASP, 4 runs (100 to 102 atoms): 836 to 1,969 s each on 16 vCPUs (AMD EPYC, Intel Xeon).", "r²SCAN+rVV10 force constants in VASP, 4 runs (100 to 102 atoms): 501 to 774 s each on 16 vCPUs (AMD EPYC, Intel Xeon).", "r²SCAN+rVV10 elastic constants in VASP, 6 runs (100 to 102 atoms): 813 to 1,361 s each on 16 vCPUs (AMD EPYC).", "HSE06 levels in VASP, 4 runs (100 to 102 atoms): 156 to 279 s each on 16 vCPUs (AMD EPYC).", "r²SCAN optical spectrum in VASP, 4 runs (100 to 102 atoms): 504 to 549 s each on 16 vCPUs (AMD EPYC)."]}